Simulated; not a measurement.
{"material": "Fm-3m SrF₂(110) on Fm-3m Pt(110)", "what": "A dielectric film's permittivity, and the inverse capacitance of its ideal interface, calculated in r²SCAN+rVV10", "check_against_measurements": "The interface capacitance from this method failed its check against measurements, so it is only an ideal, abrupt interface's and shouldn't be taken for a real device's. On six measured capacitors it did worse than guessing, being about 60 m²/F too low for two of amorphous Al₂O₃, for which sapphire stood in, and from 7 too low to 9 too high for the others. The permittivities were far better than guessing, but also missed the bars that were set beforehand: the static one through a few crystals with soft modes, and the electronic one narrowly.", "cell": {"method": "Both lattices are from r²SCAN+rVV10 in VASP, and the electrode is strained to fit the film. This is the pair's smallest fit, whose faces needn't be those that would grow. The learned potential PET-MAD, with D3's dispersion, relaxed 32 placings and chose the endings and how the two lie. r²SCAN+rVV10 in our DFT code then relaxed the stack to 0.01 eV/Å, within any symmetry that it nearly had, and with the electrode's last 3 Å held where that potential left it. The DFT runs have no spin. It wasn't searched for unstable modes, and nothing tests whether the two would react.", "film": {"bulk_lattice_lengths_A": [5.774, 5.774, 5.774], "atoms": 33, "thickness_between_outer_atoms_A": 20.3, "plane_at_the_interface_before_relaxing": "1 Sr and 2 F"}, "electrode": {"bulk_lattice_lengths_A": [3.935, 3.935, 3.935], "atoms": 14, "thickness_between_outer_atoms_A": 7.7, "plane_at_the_interface_before_relaxing": "2 Pt", "strain_in_the_plane": "+3.7% and +3.7%"}, "shortest_distance_across": "2.37 Å, from the electrode's Pt to the film's F"}, "definitions": "The permittivity is along the film's normal. For a film of thickness t, 1/C per area is t/(ε ε₀) plus this one interface's inverse capacitance, and a capacitor's other interface adds its own. t counts from where the film would begin if all its atoms had the density of its middle, and each Å by which that plane is moved into the film adds 11.29/ε m²/F. A negative value only means that the film acts thinner than t. The added oxide thickness is the same quantity in Å of SiO₂. The electrode's imperfect screening is included. A small part of that, the Fermi level's rise within its bands, was worked out from its levels outside the program. Here t counts from 1.30 Å above the electrode's highest atom. Our DFT code's own output counts t from the input's dielectric_boundary, midway between the two sides, and lacks that small part, so it prints another value.", "with_relaxed_ions": {"method": "r²SCAN+rVV10, on 7×5 k-points with 0.15 eV of Gaussian smearing. A charged sheet over the film draws in 3×10¹² electrons per cm², and the values come from a straight line through the potential's change in the film. The ions relax in its field, at 0 K, with the film free along its normal and in shear but clamped in its plane. Constant forces cancel those that the first relaxation left.", "program": "Our DFT code (PAW, 500 eV)", "known_error": "The permittivity was a median of 4% from measurements at room temperature, on 39 crystals, but four of the five measured above 30 came out 18 to 110% too high. The inverse capacitance failed its check, and in trials on about 40 stacks a thicker film, a tighter relaxation or an electrode's finer k-mesh moved it by up to 0.8 m²/F, but for one that then fell into another structure.", "errors_from_the_lines_bend_and_any_leak_alone": {"permittivity": 0.002, "inverse_capacitance_m2_per_F": 0.006}, "static_permittivity": 6.41, "inverse_interface_capacitance_m2_per_F": 0.0, "added_oxide_thickness_A": 0.0}, "with_frozen_ions": {"method": "r²SCAN+rVV10, on 7×5 k-points with 0.15 eV of Gaussian smearing. A charged sheet over the film draws in 3×10¹² electrons per cm², and the values come from a straight line through the potential's change in the film. The ions are frozen.", "program": "Our DFT code (PAW, 500 eV)", "known_error": "The permittivity was 5% too high on average, against 36 measured crystals. This inverse capacitance wasn't compared with measurements. A k-mesh twice as fine moved it by up to 0.3 m²/F on ten electrodes. VASP repeated it within 0.5 on five of the six stacks that had a value in both codes.", "errors_from_the_lines_bend_and_any_leak_alone": {"permittivity": 0.0004, "inverse_capacitance_m2_per_F": 0.01}, "electronic_permittivity": 2.18, "inverse_interface_capacitance_m2_per_F": 1.2, "added_oxide_thickness_A": 0.4}, "bulk_crystal": {"method": "The dielectric response of the film's bulk crystal in r²SCAN+rVV10, along the film's normal, at 0 K and in a fixed cell", "program": "our DFT code", "known_error": "Against measurements, the electronic value was 5% too high on average (41 crystals). The static one was a median of 5% off (43), but up to 60% too high where a mode is soft, and over three times too high in rutile.", "pressure_at_this_lattice_GPa": -0.4, "static_permittivity": 6.49, "electronic_permittivity": 2.18}, "structure": {"about": "As relaxed above. The first 33 atoms are the film's.", "cell_in_the_plane_A": [[4.083, 0.0], [0.0, 5.774]], "symbols": "Sr F F Sr F F Sr F F Sr F F Sr F F Sr F F Sr F F Sr F F Sr F F Sr F F Sr F F Pt Pt Pt Pt Pt Pt Pt Pt Pt Pt Pt Pt Pt Pt", "positions_A": "4.08 5.78 36.26; 2.04 1.37 36.39; 2.04 4.42 36.39; 2.04 2.89 34.44; 0.00 4.33 34.35; 0.00 1.45 34.35; 4.08 0.01 32.31; 2.04 1.45 32.34; 2.04 4.34 32.34; 2.04 2.89 30.31; 0.00 4.33 30.29; 0.00 1.45 30.29; 0.00 0.01 28.26; 2.04 1.45 28.26; 2.04 4.34 28.26; 2.04 2.89 26.23; 0.00 4.33 26.23; 0.00 1.45 26.23; 0.00 0.01 24.19; 2.04 1.45 24.19; 2.04 4.34 24.19; 2.04 2.89 22.16; 0.00 4.33 22.16; 0.00 1.45 22.16; 4.08 5.78 20.13; 2.04 1.45 20.12; 2.04 4.34 20.12; 2.04 2.89 18.07; 0.00 4.34 18.09; 0.00 1.45 18.09; 0.00 5.78 16.10; 2.04 1.40 16.11; 2.04 4.38 16.11; 2.04 4.34 6.00; 0.00 2.89 7.01; 2.04 1.45 8.58; 0.00 2.89 9.84; 2.04 1.45 11.19; 4.08 2.89 12.66; 2.04 1.47 13.74; 2.04 1.45 6.00; 0.00 0.01 7.01; 2.04 4.34 8.58; 0.00 0.01 9.85; 2.04 4.34 11.19; 4.08 0.01 12.69; 2.04 4.32 13.74"}, "run_times": ["structure search with the learned potential PET-MAD and D3 (47 atoms): 144 s on 16 vCPUs (AMD EPYC).", "r²SCAN+rVV10 relaxation of the stack in our DFT code (47 atoms): 68 s on 16 vCPUs (AMD EPYC).", "r²SCAN+rVV10 gating of the stack with frozen ions in our DFT code (47 atoms): 158 s on 16 vCPUs (AMD EPYC).", "r²SCAN+rVV10 gating of the stack with relaxed ions in our DFT code (47 atoms): 431 s on 16 vCPUs (AMD EPYC).", "r²SCAN+rVV10 dielectric response of the bulk crystal in our DFT code (3 atoms): 11 s on 16 vCPUs (AMD EPYC)."]}